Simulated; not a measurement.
{"formula": "ZnGaAlSe4", "space_group": "I-4", "property": "Seebeck coefficient against doping and temperature", "of": {"carriers": "holes"}, "method": {"name": "Boltzmann equation at a constant relaxation time, on r²SCAN's bands with spin–orbit coupling", "program": "The DFT code and BoltzTraP2 26.3.1", "known_error": "In our only tests with gaps over 1 eV in r²SCAN, on three oxides and TiCoSb, whose gaps reach 2.2 eV, it fell short of all 14 measured coefficients, typically by a third."}, "notes": ["BoltzTraP2 interpolated the bands from 257 k-points that symmetry leaves distinct, and misses further points near the edges by about 1 meV.", "Each mass is that of one parabolic band with as many holes and the same conductivity or Seebeck coefficient.", "The values without an axis are for grains of all orientations side by side.", "While one sign of carrier conducts, the coefficient depends on how the relaxation time changes with energy, and not on its length. The second set of values has scattering in proportion to the density of states, which in doped crystals missed measurements by more, nearly always falling short, and sometimes had the wrong sign.", "Doping only moves the Fermi level in the static crystal's bands, which is crude at 10²¹ per cm³. Phonon drag and polarons are left out, and whether the crystal can be so doped or so heated isn't calculated.", "The remaining notes are on the crystal's structure and ground state.", "The gap in r²SCAN is typically 20 to 30% too narrow, by our tests."], "caution": "Some of these results are doubtful; see the notes after them.", "values": {"net_doping_per_cm3": [1e+18, 1e+19, 1e+20, 1e+21], "seebeck_coefficient_microvolt_per_K": {"300 K": [543, 351, 189, 77], "600 K": [684, 487, 296, 136], "900 K": [751, 553, 357, 176]}, "seebeck_coefficient_with_scattering_by_density_of_states_microvolt_per_K": {"300 K": [398, 212, 91, 26], "600 K": [556, 360, 183, 59], "900 K": [641, 444, 253, 96]}, "seebeck_coefficient_by_axis_microvolt_per_K": {"a": {"300 K": [536, 346, 187, 75], "600 K": [679, 482, 292, 130], "900 K": [744, 546, 351, 170]}, "c": {"300 K": [558, 364, 194, 81], "600 K": [694, 497, 306, 147], "900 K": [763, 565, 369, 188]}}, "conductivity_over_relaxation_time_1e18_per_ohm_m_s": {"300 K": [0.027, 0.27, 2.5, 22], "600 K": [0.023, 0.23, 2.3, 20], "900 K": [0.02, 0.2, 2.0, 18]}, "conductivity_over_relaxation_time_by_axis_1e18_per_ohm_m_s": {"a": {"300 K": [0.029, 0.28, 2.5, 22], "600 K": [0.023, 0.23, 2.3, 20], "900 K": [0.019, 0.19, 1.9, 17]}, "c": {"300 K": [0.025, 0.25, 2.5, 23], "600 K": [0.023, 0.23, 2.3, 21], "900 K": [0.021, 0.21, 2.1, 19]}}, "fermi_level_below_the_valence_band_top_eV": {"300 K": [-0.08, -0.02, 0.05, 0.19], "600 K": [-0.25, -0.13, 0.0, 0.16], "900 K": [-0.45, -0.27, -0.09, 0.12]}, "conductivity_mass_in_electron_masses": {"300 K": [1.0, 1.0, 1.1, 1.3], "600 K": [1.2, 1.2, 1.2, 1.4], "900 K": [1.4, 1.4, 1.4, 1.6]}, "seebeck_mass_in_electron_masses": {"300 K": [1.5, 1.5, 1.9, 2.7], "600 K": [2.2, 2.2, 2.3, 2.7], "900 K": [2.5, 2.5, 2.5, 2.6]}, "highest_power_factor_over_relaxation_time_1e10_W_per_m_K2_s": {"300 K": 13, "600 K": 38, "900 K": 55}, "doping_at_that_power_factor_per_cm3": {"300 K": 1e+21, "600 K": 1e+21, "900 K": 1e+21}, "seebeck_coefficient_at_that_power_factor_microvolt_per_K": {"300 K": 78, "600 K": 136, "900 K": 176}, "with_a_coefficient_of_at_least_100_microvolt_per_K": {"highest_power_factor_over_relaxation_time_1e10_W_per_m_K2_s": {"300 K": 13}, "doping_at_that_power_factor_per_cm3": {"300 K": 5e+20}, "seebeck_coefficient_at_that_power_factor_microvolt_per_K": {"300 K": 101}}, "gap_of_these_bands_eV": 2.14}, "structure": {"cell": {"a": 5.573, "c": 10.901}, "sites": [["Zn", "2a", 0, 0, 0], ["Ga", "2b", 0, 0, 0.5], ["Al", "2c", 0, 0.5, 0.25], ["Se", "8g", 0.2385, 0.2542, 0.6327]], "relaxed_in": "r²SCAN", "starting_structure": "a calculated one, made by putting other elements into a structure from the Materials Project or the Crystallography Open Database and relaxing it with the learned potential PET-OMat"}, "ground_state": {"method": "r²SCAN", "program": "dft", "energy_above_hull_meV_per_atom": 2, "magnetic_order": "none"}, "notes_on_the_results": {"notes": ["The bands have a gap of 2.14 eV, against a gap of 2.26 eV without spin–orbit coupling.", "Within 0.3 eV of their top, the valence bands have maxima at Γ (one valley) and at Γ (one valley, 0.06 eV lower).", "The highest power factor is sought among the dopings of 10¹⁷ to 10²¹ per cm³ that give the coefficient the carriers' own sign, and leave the Fermi level within 0.5 eV of the gap. At 600 and 900 K it is still rising at one of those limits. At 300 K its coefficient is under 100 μV/K in size, so the carriers' own conduction of heat would leave a poor thermoelectric."]}, "run_times": {"this_property": ["r²SCAN+SOC single point with band energies, 3 runs (7 atoms, 4×4×4 k-mesh): from 14 s (bands at 127 k-points) to 52 s (bands at 120 k-points) on 16 vCPUs, summing to 91 s.", "r²SCAN+SOC single point with band energies (7 atoms, 4×4×4 k-mesh, bands at 3 k-points): 21 s on 4 vCPUs (Intel Xeon).", "BoltzTraP2, band interpolation and Boltzmann transport (7 atoms, 14 bands, 257 irreducible k-points): 25 s on 4 vCPUs (AMD EPYC).", "BoltzTraP2, band interpolation and search for valleys (7 atoms, 14 bands, 257 irreducible k-points): 16 s on 4 vCPUs (AMD EPYC).", "Together these used 28 vCPU-minutes."]}}